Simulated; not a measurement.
{"material": "Pm-3m NiAl(110) on Pm-3m FeCo(110)", "family": "joints between two conductors", "design": {"substrate": "FeCo", "film": "NiAl", "fit": 1}, "method": "One abrupt interface between two stoichiometric slabs in vacuum, at 0 K, with the film strained to the substrate. Indices are on the axes of each space group's standard setting. Each crystal was relaxed beforehand in r²SCAN+rVV10 in VASP. The learned potential PET-MAD ranked its faces and endings, and with D3 chose the arrangement, and but for magnetic metals and some other magnets set the film's thinning and inner displacements and each slab's far face, which DFT holds as they are. r²SCAN+rVV10 in our DFT code (PAW, 480 eV, dipole correction) relaxed up to 6 Å on each side of the interface, and the same atoms of each slab alone, for up to three pairs of endings. The values are those of the pair with the highest work of separation less the cost of its two cuts, which is the potential's less what the bare slabs gain in DFT.", "check_against_measurements": {"summary": "The works were compared with published values for 30 pairs. The 6 pairs of solid elements, whose values rest on estimated surface energies, were 0.27 J/m² off (root mean square), but the 24 of a metal on a carbide, nitride or boride, mostly measured as liquid drops and then raised by 28% (the median by which the solid metals' calculated surface energies exceed their liquids' measured surface tensions), were 1.3 J/m² too high on average, and their differences hardly beat predicting none (1.15 against 1.26 J/m²). The work functions of 41 faces, nearly all of elements, were 0.31 eV off, and 0.11 eV too low on average. Works between other compounds, and the distance, are unchecked. About a fifth of the library was added after this comparison: most of its magnets, ordered alloys and semimetals, every crystal of over 24 atoms, and those with Pr, Nd or a noble gas.", "properties": {"work of separation": {"bar": "missed, with an error in a change of 1.18 J/m², against a bar of 0.45 and 1.44 for predicting no change", "least_change_taken_as_resolved": "1.45 J/m²"}, "contact potential": {"bar": "missed, with an error in a change of 0.41 eV, against a bar of 0.30 and 0.82 for predicting no change", "least_change_taken_as_resolved": "0.45 eV"}}}, "warnings": ["Nothing tests how far the two crystals would react in time, or whether this interface could be grown. Other faces, endings or oxygen contents can give very different values."], "substrate": {"formula": "FeCo", "space_group": "Pm-3m", "lattice_lengths_A": [2.828, 2.828, 2.828], "face": "(110)", "cells_in_the_ending": 1, "outer_planes_before_relaxing": "FeCo, FeCo at 2.0 Å", "on_the_relaxed_bare_face": "each element's outermost atom lies at a depth of 0.0 Å for Fe and 0.1 Å for Co", "bare_work_function_eV": 5.01}, "film": {"formula": "NiAl", "space_group": "Pm-3m", "lattice_lengths_A": [2.857, 2.857, 2.857], "face": "(110)", "cells_in_the_ending": 1, "outer_planes_before_relaxing": "NiAl, NiAl at 2.0 Å", "on_the_relaxed_bare_face": "each element's outermost atom lies at a depth of 0.0 Å for Al and 0.2 Å for Ni", "note": "The lattice lengths are the unstrained crystal's, and the bare levels the strained film's.", "bare_work_function_eV": 4.86}, "fit": "1 cell of NiAl(110) on 1 of FeCo(110), with [001] along [001], in 11.3 Å² and 24 atoms; the film is strained by −1.0% and −1.0% in the plane and +0.7% along its normal", "values": {"work_of_separation_J_per_m2": 4.65, "shortest_distance_across_A": 2.47, "contact_potential_eV": -0.15}, "standard_errors": {}, "definitions": {"work_of_separation_J_per_m2": "The energy to part the interface into two relaxed slabs, with the film still strained.", "shortest_distance_across_A": "The shortest distance between an atom of the substrate and one of the film.", "contact_potential_eV": "The film's work function less the substrate's, on the bare faces that join."}, "search": ["the learned potential PET-MAD, with D3's dispersion, relaxed 32 placings, and has a work of separation of 4.67 J/m² for this one", "FeCo ends, before relaxing and in one cell of its face, in FeCo, FeCo at 2.0 Å", "NiAl ends, before relaxing and in one cell of its face, in NiAl, NiAl at 2.0 Å", "the potential has no spin, and was given Cr in place of Fe and Ni in place of Co", "in the search, ferromagnetic FeCo kept its bulk's structure throughout"], "other_endings": [], "bonding": "shortest distance across 2.47 Å (Ni–Fe, the film's atom first); contacts within 1.17 times their covalent radii and 0.7 Å of both atoms' shortest: Ni–Fe 17.7 per nm² at 2.47 Å, Al–Co 17.7 per nm² at 2.49 Å, Al–Fe 17.7 per nm² at 2.85 Å, Ni–Co 17.7 per nm² at 2.86 Å", "structure": {"cell_A": [[2.828, 0.0, 0.0], [0.0, 3.999, 0.0], [0.0, 0.0, 35.84]], "symbols": "Fe Co Fe Co Fe Co Fe Co Fe Co Fe Co Ni Al Ni Al Ni Al Ni Al Ni Al Ni Al", "substrate_atoms": 12, "positions_from_the_learned_potential_A": [[0.0, 2.0, 6.81], [1.41, 0.0, 6.81], [0.0, 0.0, 8.81], [1.41, 2.0, 8.81], [0.0, 2.0, 10.81], [1.41, 0.0, 10.81], [0.0, 0.0, 12.81], [1.41, 2.0, 12.81], [0.0, 2.0, 14.81], [1.41, 0.0, 14.81], [0.0, 0.0, 16.81], [1.41, 2.0, 16.81], [1.41, 2.01, 28.88], [0.0, 0.01, 29.03], [1.41, 0.01, 26.89], [2.83, 2.01, 26.95], [1.41, 2.01, 24.91], [0.0, 0.01, 24.9], [1.41, 0.01, 22.88], [0.0, 2.01, 22.89], [1.41, 2.01, 20.88], [0.0, 0.01, 20.86], [1.41, 0.01, 18.82], [2.83, 2.01, 18.83]], "relaxed_positions_A": [[0.0, 2.0, 6.81], [1.41, 0.0, 6.81], [0.0, 0.0, 8.81], [1.41, 2.0, 8.81], [0.0, 2.0, 10.81], [1.41, 0.0, 10.81], [0.0, 0.0, 12.81], [1.41, 2.0, 12.81], [0.0, 2.0, 14.81], [1.41, 0.0, 14.82], [0.0, 0.0, 16.81], [1.41, 2.0, 16.79], [1.41, 2.01, 28.92], [-0.0, 0.01, 29.07], [1.41, 0.0, 26.94], [2.83, 2.0, 26.99], [1.41, 2.0, 24.96], [-0.0, 0.0, 24.95], [1.41, 0.0, 22.91], [0.0, 2.0, 22.92], [1.41, 2.0, 20.88], [0.0, 0.0, 20.88], [1.41, 0.01, 18.83], [2.83, 2.0, 18.84]], "largest_force_eV_per_A": 0.025}, "run_times": ["structure search with the learned potential PET-MAD and D3 (24 atoms): 57 s on 16 vCPUs (Intel Xeon).", "r²SCAN+rVV10 relaxation of a slab in our DFT code, 3 runs (12 to 24 atoms): 19 to 80 s each on 16 vCPUs (AMD EPYC).", "r²SCAN+rVV10 single point of a slab in our DFT code, 3 runs (12 to 24 atoms): 11 to 81 s each on 16 vCPUs (AMD EPYC)."]}